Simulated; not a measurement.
{"material": "CuSn with Zn on 5 of 10 Cu sites", "family": "alloyed compounds of solder joints and wire bonds", "design": {"compound": "CuSn", "pad_additive": "Zn", "pad_percent": 50, "solder_additive": "none", "solder_percent": 40}, "formula": "CuZnSn2", "started_from": "a structure of the plain compound from a list of calculated crystals, which a learned potential may have relaxed", "space_group_of_that_start": "P6_3/mmc", "method": "r²SCAN, at 0 K, with the cell and atoms relaxed and without spin–orbit coupling", "check_against_measurements": {"summary": "For plain compounds the change of volume passed its check against diffraction, where differences between two missed by 1.6 percentage points (root mean square, 106 crystals), or 2.1 for those of Fe and Co (19). So did an additive's effect on it in alloys without Fe or Co, missing by 0.8 in 10 series. The heat was compared with calorimetry on 52 crystals, and on 11 additions, whose effects it missed by 3.7 kJ for each mole of atoms, against a bar of 2.5, and the energy above rivals is unchecked.", "properties": {"change of volume": {"bar": "missed, with an error in an additive's effect of 1.01 percentage points in alloys with Fe or Co, the only ones that missed, against a bar of 1 and 1.7 for predicting no change", "least_change_taken_as_resolved": "2.2 percentage points"}, "heat of reaction": {"bar": "missed, with an error in a change of 11 kJ for each mole of atoms, against a bar of 8 and 27 for predicting no change", "least_change_taken_as_resolved": "11.1 kJ/mol of atoms"}}}, "warnings": "The compound is in the lowest of the ordered structures that were tried, which isn't always the one that is known, and it may form only when hot or under pressure. Most measured compounds of Cu, Ni, Fe and Co give out more heat than is calculated, so a positive heat needn't mean that one doesn't form. The rivals are the elements and a list of binary compounds, calculated in the same way, with no solid solutions or ternary compounds. Phonons aren't tested.", "volume_change_on_forming_from_the_solid_elements_percent": -0.26, "heat_of_formation_kJ_per_mole_of_atoms": -2.16, "energy_above_its_rivals_kJ_per_mole_of_atoms": 3.65, "rivals_lowest_mixture_by_shares_of_the_atoms": {"Sn": 0.406, "Cu5Zn8": 0.406, "CuSn": 0.188}, "largest_move_of_an_atom_on_relaxing_angstrom": 0.16, "largest_strain_of_the_cells_shape_percent": 2.1, "passes_the_test_of_stability": true, "test_of_stability": "On relaxing, no atom moves by over 0.6 Å and the cell's shape strains by at most 12%. The crystal also lies at most 5 kJ for each mole of atoms above its rivals, or, if the compound without additives already lies above its own rivals, at most 5 kJ more than that.", "volume_cubic_angstrom_per_atom": 20.197, "density_g_per_cm3": 7.53, "structure_before_relaxing": {"cell_angstrom": [[4.2425, 0.0, 0.0], [-2.1212, 3.6741, 0.0], [0.0, 0.0, 5.1552]], "symbols": ["Cu", "Zn", "Sn", "Sn"], "fractional_positions": [[0.0, 0.0, 0.0], [0.0, 0.0, 0.5], [0.33333, 0.66667, 0.25], [0.66667, 0.33333, 0.75]]}, "structure_after_relaxing": {"cell_angstrom": [[4.2958, 0.0, -0.0], [-2.1479, 3.7203, 0.0], [-0.0, -0.0, 5.0551]], "symbols": ["Cu", "Zn", "Sn", "Sn"], "fractional_positions": [[0.0, 0.0, 0.0], [0.0, -0.0, 0.5], [0.33333, 0.66667, 0.21901], [0.66667, 0.33333, 0.78099]]}, "additives_sites": "One ordered arrangement, the lowest that the learned potential PET-MAD found on relaxing candidates. It also gave the starting volume.", "unused_percentage": "Where the design's additive is \"none\", nothing is added, and the percentage beside it has no effect.", "run_times": ["search of arrangements with the learned potential PET-MAD (20 atoms): 67 s on 16 vCPUs (AMD EPYC).", "r²SCAN relaxation of the cell, 2 runs (4 atoms): 77 to 150 s each on 4 vCPUs (AMD EPYC).", "r²SCAN bands in the DFT code (4 atoms): 9 s on 16 vCPUs (AMD EPYC)."]}